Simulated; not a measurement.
{"formula": "Ti5FeRh4", "space_group": "P4/mmm", "property": "plasma frequency and Fermi velocity", "method": {"name": "r²SCAN", "program": "The DFT code and BoltzTraP2 26.3.1", "known_error": "In our tests on 28 metals, its plasma frequencies missed the measured ones by 13% in the median and were mostly too high, most of all in the magnets Fe and FeSn, at 1.7 and 2.6 times the measured."}, "notes": ["BoltzTraP2 interpolated the bands from 2277 irreducible k-points. The sums over the Fermi surface are at 300 K, without spin–orbit coupling. The plasma frequency is Drude's, unscreened. All electrons are taken to have one mean free path λ, which isn't calculated. Correlations that make electrons heavier are left out.", "These are the figures of the magnetic order that is given, and can change much with that order.", "The remaining notes are on the crystal's structure and ground state.", "r²SCAN puts the magnetic metals Cr, Fe and Co too low in energy beside many of their compounds, so one that has been made can seem unstable, most of all where that element is among its competing phases.", "r²SCAN can give a metal moments that are too large, or that the real one lacks, and can choose the wrong order."], "values": {"plasma_frequency_eV": 3.77, "rms_fermi_velocity_1e5_m_per_s": 3.39, "resistivity_times_mean_free_path_1e-16_ohm_m2": 12.8, "lowest_plasma_frequency_eV": 3.73, "highest_plasma_frequency_eV": 3.85, "resistivity_times_mean_free_path_along_best_axis_1e-16_ohm_m2": 12.3, "resistivity_times_mean_free_path_along_worst_axis_1e-16_ohm_m2": 14.0, "spin_polarisation_of_current_percent": 32}, "structure": {"cell": {"a": 2.986, "c": 16.219}, "sites": [["Ti", "1a", 0, 0, 0], ["Ti", "2g", 0, 0, 0.2065], ["Ti", "2g", 0, 0, 0.41], ["Fe", "1d", 0.5, 0.5, 0.5], ["Rh", "2h", 0.5, 0.5, 0.1097], ["Rh", "2h", 0.5, 0.5, 0.3071]], "relaxed_in": "r²SCAN", "starting_structure": "a calculated one from the Alexandria database"}, "ground_state": {"method": "r²SCAN", "program": "dft", "energy_above_hull_meV_per_atom": 17, "magnetic_order": "ferrimagnetic"}, "notes_on_the_results": {"notes": ["The plasma frequency is 3.73 eV in the ab plane and 3.85 along c, with a root mean square of 3.77.", "The resistivity times λ is 12.3 × 10⁻¹⁶ Ω m² in the ab plane and 14.0 along c, with a harmonic mean of 12.8.", "The mean plasma frequency is 3.06 eV for the majority spin and 2.20 eV for the minority spin, which add in squares. In these sums the two spins have 0.43 and 0.25 states per eV and atom, with root-mean-square velocities of 3.45 and 3.27 × 10⁵ m/s. With one relaxation time, the current's spin polarisation is 32%, in favour of the majority spin."]}, "run_times": {"this_property": ["r²SCAN single point with band energies, 14 runs (10 atoms, 1,152 k-points, spin-polarised): from 21 s (bands at 63 k-points) to 80 s (bands at 320 k-points) on 16 vCPUs, summing to 10 min.", "BoltzTraP2, band interpolation and Boltzmann transport, 5 runs (10 atoms): from 7 s (18 bands, 63 irreducible k-points) to 48 s (21 bands, 2,277 irreducible k-points) on 4 vCPUs (Intel Xeon), summing to 87 s.", "Together these used 2.8 vCPU-hours."]}}